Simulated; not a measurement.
{"formula": "BaAuSF", "space_group": "Cmme", "property": "point defect", "of": {"defect": "Ni on Ba's site"}, "method": {"name": "r²SCAN supercell at one k-point, searched from several starting structures in PBEsol, corrected for its size, and set against HSE06's band edges", "program": "VASP 6.6.1, with our DFT code for the band edges and the permittivity, and pydefect 0.10.1 for the correction", "known_error": "Twenty-nine levels of Ti to Cu, nearly all in tetrahedral semiconductors, were 0.2 eV from measured ones on average, but both in gaps of over 3.5 eV were 0.8 too high; formation energies were 0.5 eV off for Schottky and Frenkel pairs, nearly all in halides, and a like calculation of neutral oxygen vacancies was 0.8 eV off."}, "notes": ["Charges from +2 to −2 were calculated, in a supercell of 48 atoms whose images lie 9.9 Å apart. There, at one mean-value k-point, away from Γ, VASP relaxed 27 defect structures with PBEsol, and then, with r²SCAN, the best at each charge that the defect held. A relaxation stops, often at its first step in the second functional, once it is predicted to gain under 4 meV more in the first or 8 meV in the second, and that gain is counted. One that runs out of steps may have up to 50 meV left. The size correction (after Kumagai and Oba) uses a static permittivity of 10.0 to 11.9 by axis.", "The band edges are HSE06's, by our DFT code, 2.4 eV apart. Aligned by the mean electrostatic potential, HSE06's valence-band top lies 0.37 eV below r²SCAN's, and its conduction-band bottom 0.08 eV above r²SCAN's, whose gap is 1.91 eV with the supercell's settings. These values leave out spin–orbit coupling, which narrows the ground state's gap by 0.19 eV. Unless it is said below, a deep level stays put while those edges move, so its depth changes by that edge's shift.", "The remaining notes are on the crystal's structure and ground state.", "In our tests on compounds of Rh, Ir, Pd, Pt or Au with oxygen or a halogen, the gap in r²SCAN was typically 30 to 50% narrower than HSE06's, which may itself be too wide.", "With spin–orbit coupling a gap in r²SCAN is usually too narrow, so it needn't be nearer the real one than the gap without."], "caution": "Some of these results are doubtful; see the notes after them.", "structure": {"cell": {"a": 6.247, "b": 6.217, "c": 9.185}, "sites": [["Ba", "4g", 0, 0.25, 0.3389], ["Au", "4e", 0.25, 0.25, 0], ["S", "4g", 0, 0.25, 0.8078], ["F", "4b", 0.25, 0, 0.5]], "relaxed_in": "r²SCAN", "starting_structure": "a guess, made by putting other elements into another crystal's structure, and relaxing or resizing it with learned potentials"}, "values": {"stable_charges": null, "transition_levels": null, "formation_energy_with_fermi_level_at_valence_band_top_eV": null, "formation_energy_with_fermi_level_in_mid_gap_eV": null}, "ground_state": {"method": "r²SCAN", "program": "our DFT code", "energy_above_hull_meV_per_atom": 0, "magnetic_order": "none"}, "notes_on_the_results": {"notes": ["The defect's levels aren't settled, since not every starting structure settled in the search for a distortion that traps a hole there.", "What follows is what came out all the same, and none of it is settled. As the Fermi level rises through the gap, the defect's charge goes from 0 to −1, then −2. (0/−1) lies 0.37 eV above the valence-band top and 1.99 eV below the conduction-band bottom. (−1/−2) lies 1.69 eV above the valence-band top and 0.67 eV below the conduction-band bottom.", "At a charge of 0, it has 2 S at 2.15 Å and 4 Au at 2.52 to 2.55 Å, where Ba had 4 F at 2.65 Å and 4 S at 3.39 Å (of which 3 S are now 3.98 to 5.05 Å away and 4 F are now 4.89 to 5.90 Å away), and lies 3.4 Å off the site. At a charge of −1, with one unpaired electron and 76% of the atoms' spin on one Ni, it has 2 S at 2.18 to 2.21 Å and 4 Au at 2.54 Å, where Ba had 4 F at 2.65 Å and 4 S at 3.39 Å (of which 3 S are now 4.06 to 5.06 Å away and 4 F are now 4.90 to 5.92 Å away), and lies 3.4 Å off the site. At a charge of −2, it has 2 S at 2.14 to 2.19 Å and 4 Au at 2.51 to 2.55 Å, where Ba had 4 F at 2.65 Å and 4 S at 3.39 Å (of which 3 S are now 4.15 to 5.14 Å away and 4 F are now 4.93 to 5.98 Å away), and lies 3.4 Å off the site.", "Formation energy, not settled: 1.84 eV with the Fermi level in mid-gap (2.66 eV at the valence-band top and 0.00 eV at the conduction-band bottom), under the conditions of growth that favour the defect most, with chemical potentials, counted from the elements at 0 K, of −0.68 eV for Ni and −5.01 eV for Ba, in equilibrium with elemental Au, solid BaF₂ from the Materials Project, solid Au₂S from the Materials Project and solid Ni₃S₄ from the Materials Project.", "At a charge of −2 the defect can capture a hole from the valence-band top, which frees 1.69 eV. Its luminescence isn't settled, since its levels aren't, so these numbers are only for information. The atoms then move, by 3.2 amu^½ Å in mass-weighted distance, and give 0.31 eV to phonons, so the emission peaks at 1.38 eV. Of that relaxation, 0.14 eV is the correction for the cell's size, mostly for the ions' polarisation beyond it. The motion and its forces are only those within the cell. By the forces that set off that motion, the phonons' mean energy is 20 meV, and so the Huang–Rhys factor is 15. That makes the band 0.19 eV wide at half its height in the cold, and 0.31 eV at 300 K. The two states' parabolas cross 1.5 eV up, which is the classical barrier to capture without light. Any error in HSE06's gap passes into these energies.", "Where Ni has a partly filled d or f shell, its levels are less sure, since r²SCAN misplaces such a shell. The spin isn't settled, since with two unpaired electrons the charge of 0 lies only about 0.11 eV higher than with none. Not every starting structure settled in the search for a distortion that traps a hole at a charge of 0, so a lower state at a charge of +1 may have been missed.", "At a charge of 0, −1 and −2 it has moved so far that it is really an interstitial beside a vacancy. An electron that might trap itself beside it wasn't sought. Only the nearest neighbours are listed, so longer bonds may be left out."]}, "run_times": {"this_property": ["Our DFT code, HSE06 single point with band energies (8 atoms, 75 k-points, bands at 2 k-points): 29 s on 16 vCPUs (AMD EPYC).", "Our DFT code, r²SCAN single point with band energies (8 atoms, 128 k-points, bands at 4 k-points): 15 s on 4 vCPUs (Intel Xeon).", "Our DFT code, r²SCAN DFPT Γ-point phonons, permittivity and Born charges with their ground state (8 atoms, 72 k-points, further k-points of its own for the field's response): 55 s on 16 vCPUs (AMD EPYC).", "pydefect, finite-size charge corrections, 27 runs: 2 to 3 s each on 4 vCPUs, summing to 55 s.", "Its runs, timed or not, include those on the perfect crystal, and any on an element, but not those behind its hull of competing phases."]}}